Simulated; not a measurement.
{"formula": "C7H14N2O4", "space_group": "P-1", "property": "point defect", "of": {"defect": "Cl on O's site", "site": ["O", "2i", 0.3681, 0.5323, 0.3082]}, "method": {"name": "HSE06 supercell at one k-point, with the atoms held where r²SCAN+rVV10 left them after a search in PBEsol, and corrected for its size", "program": "VASP 6.6.1, with our DFT code for the band gap and the permittivities, and pydefect 0.10.1 for the correction"}, "notes": ["Charges from +1 to −1 were calculated, in a supercell of 108 atoms whose images lie 9.1 Å apart. There, at one mean-value k-point, away from Γ, VASP relaxed 14 defect structures with PBEsol, and then, with r²SCAN+rVV10, the best at each charge that the defect held. A relaxation stops, often at its first step in the second functional, once it is predicted to gain under 4 meV more in the first or 8 meV in the second, and that gain is counted. One that runs out of steps may have up to 50 meV left. The size correction (after Kumagai and Oba) uses a static permittivity of 3.4 to 4.1 by axis. Of three sites it is on the one that is lowest at a charge of +1, by 0.28 and 1.73 eV in PBEsol. Its other charges were started only there, and on another site its levels may differ. Of the four sites that O has, only three were calculated.", "Only the nearest neighbours are listed, so longer bonds may be left out.", "The remaining notes are on the crystal's structure and ground state.", "In a crystal of molecules, the gap in r²SCAN+rVV10 was typically 35 to 45% narrower than by G₀W₀ in our tests."], "caution": "Some of these results are doubtful; see the notes after them.", "values": {"host_band_gap_eV": 5.99, "stable_charges": [1, -1], "transition_levels": [{"charges": "+1/-1", "above_valence_band_eV": 3.83, "below_conduction_band_eV": 2.16}]}, "structure": {"cell": {"a": 7.296, "b": 8.163, "c": 8.73, "alpha": 114.78, "beta": 105.09, "gamma": 94.34}, "sites": [["C", "2i", 0.0194, 0.2191, 0.3693], ["C", "2i", 0.0244, 0.7358, 0.3763], ["C", "2i", 0.168, 0.3558, 0.5041], ["C", "2i", 0.2569, 0.5164, 0.8401], ["C", "2i", 0.2785, 0.9764, 0.6462], ["C", "2i", 0.3651, 0.9516, 0.1885], ["C", "2i", 0.445, 0.9065, 0.7283], ["H", "2i", 0.0123, 0.8444, 0.7731], ["H", "2i", -0.0129, 0.1834, 0.9736], ["H", "2i", 0.0869, 0.7498, 0.2817], ["H", "2i", 0.1889, 0.1438, 0.0283], ["H", "2i", 0.2081, 0.6462, 0.8744], ["H", "2i", 0.2419, 0.4636, 0.9327], ["H", "2i", 0.2506, 0.0957, 0.7493], ["H", "2i", 0.2914, 0.4354, 0.5019], ["H", "2i", 0.2686, 0.4353, 0.2022], ["H", "2i", 0.3122, 0.014, 0.5493], ["H", "2i", 0.3724, 0.6403, 0.2871], ["H", "2i", 0.4067, 0.5362, 0.8415], ["H", "2i", 0.4152, 0.8735, 0.8296], ["H", "2i", 0.4642, 0.78, 0.6253], ["O", "2i", 0.1249, 0.2353, 0.0017], ["O", "2i", 0.2347, 0.958, 0.0638], ["O", "2i", 0.3452, 0.8377, 0.2471], ["O", "2i", 0.3681, 0.5323, 0.3082], ["N", "2i", 0.0981, 0.8359, 0.5528], ["N", "2i", 0.1375, 0.3806, 0.6609]], "relaxed_in": "r²SCAN+rVV10", "starting_structure": "a measured one from the Crystallography Open Database"}, "ground_state": {"method": "r²SCAN+rVV10", "program": "our DFT code", "energy_above_hull_meV_per_atom": 138, "magnetic_order": "none"}, "notes_on_the_results": {"notes": ["VASP then ran HSE06 on three of the defect's structures and on the perfect cell, with the atoms held. Those are the states that were stable in r²SCAN or might become so, and the hybrid hasn't tested any other charge. The valence-band top is the perfect cell's highest level, moved by r²SCAN's step from its k-point to the true top, and the gap of 6.0 eV is HSE06's by our DFT code.", "As the Fermi level rises through the gap, the defect's charge goes from +1 to −1. (+1/−1) lies 3.83 eV above the valence-band top and 2.16 eV below the conduction-band bottom. It takes more than one electron at once (negative U), and there the charge 0 lies 0.74 eV higher.", "Counting from the valence-band top, the study from r²SCAN+rVV10's energies, in the same gap, has (+1/0) at 3.43 eV; (0/−1) unsettled at 3.97 eV. That study's energy at a charge of 0 isn't plain r²SCAN's, whose self-interaction tends to spread a carrier. The trapped electron's energy is taken from its orbital, as calculated in the same structure without that carrier.", "At a charge of +1, it has 2 H at 1.90 Å, where O had 2 H at 0.98 Å, and lies 0.6 Å off the site, and 2 H atoms have moved 1.1 to 1.4 Å away from the defect's site. At a charge of −1, it has 5 H at 2.34 to 2.73 Å, where O had 6 H at 0.97 to 2.53 Å (of which 1 H is now 3.36 Å away), and one H atom has moved 3.0 Å away from the defect's site.", "With self-interaction taken out, the study in r²SCAN traps an electron 2.56 eV from the conduction-band bottom, at a charge of 0. Methods can differ by half an eV or more on such a carrier, even on one structure.", "HSE06 often makes so wide a gap too narrow, by a few tenths of an eV or, in the widest, by over 2 eV, so levels may lie further from one edge or both than is given, and one just inside the true gap may be missed.", "The remaining notes are on the crystal's structure and ground state.", "Its volume ends 6% smaller than in the measured structure from which it began. The calculation leaves out thermal and zero-point expansion."], "on_the_method": {"known_error": "Twenty donors' levels were 0.13 eV from measured ones on average, but the eight deeper than 0.1 eV were 0.3 off and the worst 1.2."}}, "run_times": {"this_property": ["Our DFT code, r²SCAN single point, 2 runs (54 atoms): 8 s (36 k-points) and 15 s (96 k-points) on 16 vCPUs (AMD EPYC).", "Our DFT code, r²SCAN single point with band energies, 3 runs (54 atoms): from 6 s (48 k-points, bands at 4 k-points) to 36 s (36 k-points, bands at 45 k-points) on 16 vCPUs, summing to 63 s.", "Our DFT code, HSE06 single point with band energies (54 atoms, 12 k-points, bands at 2 k-points): 1.9 min on 16 vCPUs (AMD EPYC).", "Our DFT code, r²SCAN DFPT Γ-point phonons, permittivity and Born charges with their ground state (54 atoms, 36 k-points, further k-points of its own for the field's response): 83 s on 16 vCPUs (AMD EPYC).", "pydefect, finite-size charge corrections, 22 runs: 2 to 6 s each on 4 vCPUs, summing to 65 s.", "Its runs, timed or not, include those on the perfect crystal, and the semilocal search for the defect's structures."]}}